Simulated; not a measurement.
{"formula": "RbNaZn2P2", "space_group": "P-3m1", "property": "point defect", "of": {"defect": "Ba on Rb's site"}, "method": {"name": "r²SCAN supercell at one k-point, searched from several starting structures in PBEsol, corrected for its size, and set against HSE06's band edges", "program": "VASP 6.6.1, with our DFT code for the band edges and the permittivity, and pydefect 0.10.1 for the correction"}, "notes": ["Charges from +1 to −3 were calculated, in a supercell of 54 atoms whose images lie 11.9 Å apart. There, at one mean-value k-point, away from Γ, VASP relaxed 18 defect structures with PBEsol, and then, with r²SCAN, the best at each charge that the defect held. A relaxation stops, often at its first step in the second functional, once it is predicted to gain under 4 meV more in the first or 8 meV in the second, and that gain is counted. One that runs out of steps may have up to 50 meV left. The size correction (after Kumagai and Oba) uses a static permittivity of 8.8 to 13.1 by axis.", "The remaining notes are on the crystal's structure and ground state.", "The gap in r²SCAN is typically 20 to 30% too narrow, by our tests."], "caution": "Some of these results are doubtful; see the notes after them.", "structure": {"cell": {"a": 4.046, "c": 9.678}, "sites": [["Rb", "1a", 0, 0, 0], ["Na", "1b", 0, 0, 0.5], ["Zn", "2d", "1/3", "2/3", 0.2854], ["P", "2d", "1/3", "2/3", 0.7206]], "relaxed_in": "r²SCAN", "starting_structure": "a calculated one from the Open Quantum Materials Database"}, "values": {"host_band_gap_eV": 1.61, "stable_charges": [1, 0], "further_charges_may_be_stable": true, "transition_levels": [{"charges": "+1/0", "above_valence_band_eV": 1.34, "below_conduction_band_eV": 0.28, "kind": "probably a shallow donor"}], "formation_energy_with_fermi_level_at_valence_band_top_eV": {"+1": -0.29, "0": 1.04}, "formation_energy_with_fermi_level_in_mid_gap_eV": 0.51, "growth_for_these_energies": {"favours_the_defect": "most", "chemical_potentials_from_elements_at_0_K_eV": {"Ba": -1.43, "Rb": -0.26}, "in_equilibrium_with": ["solid NaZnP (structure by analogy)", "solid BaZn₁₃ from the Materials Project", "solid Ba₂ZnP₂ (structure by analogy)", "solid BaZn₂P₂ (structure by analogy)"]}, "unpaired_electrons": {"+1": 0, "0": 1}}, "ground_state": {"method": "r²SCAN", "program": "our DFT code", "energy_above_hull_meV_per_atom": 0, "magnetic_order": "none"}, "notes_on_the_results": {"notes": ["Aligned by the mean electrostatic potential, HSE06's valence-band top lies 0.30 eV below r²SCAN's, and its conduction-band bottom level with r²SCAN's, whose gap is 1.31 eV with the supercell's settings. Unless it is said below, a deep level stays put while those edges move, so its depth changes by that edge's shift.", "At a charge of 0 the electron has a wide orbital made of the band's own states, so that electron's energy is counted from the conduction-band bottom, and moves with it from r²SCAN to HSE06.", "At a charge of +1, it has 6 P at 3.45 Å, 6 Zn at 3.59 Å and 6 Rb at 4.14 to 4.17 Å, where Rb had 6 P at 3.57 Å, 6 Zn at 3.62 Å and 6 Rb at 4.05 Å. At a charge of 0, with one unpaired electron, it has 6 P at 3.46 to 3.50 Å, 6 Zn at 3.54 to 3.60 Å and 6 Rb at 4.10 to 4.14 Å, where Rb had 6 P at 3.57 Å, 6 Zn at 3.62 Å and 6 Rb at 4.05 Å.", "The following capture's numbers are only for information, and aren't settled, since a carrier has a wide orbital, which so small a cell confines. At a charge of 0 the defect can capture a hole from the valence-band top, which frees 1.34 eV. The atoms then move, by 1.7 amu^½ Å in mass-weighted distance, and give 0.14 eV to phonons, so the emission peaks at 1.20 eV. Of that relaxation, 0.08 eV is the correction for the cell's size, mostly for the ions' polarisation beyond it. The motion and its forces are only those within the cell. They relax too little within the cell for the phonons' energy to be told from noise, but by a classical estimate the band is 0.20 eV wide at half its height at 300 K. As it came, that energy is 18 meV, for a Huang–Rhys factor of 7.6, which is only for information. The two states' parabolas cross 2.6 eV up, which is the classical barrier to capture without light. Any error in HSE06's gap passes into these energies.", "At a charge of −1 the extra electrons spread widely from each of the search's usual starting structures that settled in PBEsol, whose conduction band lies too low. So four distorted starting structures were relaxed again at a k-point where that band lies 0.35 eV higher. None gave a settled structure with those electrons localised in the gap. A DX centre isn't ruled out.", "With the Fermi level at the valence-band top, the formation energy is 2.75 eV at a charge of −1, 4.82 eV at −2 and 7.21 eV at −3. By these runs those charges are never stable, and in a larger cell the defect may not keep them.", "With the Fermi level less than 0.29 eV above the valence-band top its energy is below zero, so it would form until it had pushed the Fermi level back.", "The level (+1/0) is probably shallow, since nearly all of its depth is the correction for the cell's size. Only the nearest neighbours are listed, so longer bonds may be left out."], "on_the_method": {"known_error": "Twenty donors' levels were 0.15 eV from measured ones on average, but the seven deeper than 0.1 eV were 0.4 off and the worst 1.4; formation energies were 0.5 eV off for Schottky and Frenkel pairs, nearly all in halides, and a like calculation of neutral oxygen vacancies was 0.8 eV off."}}, "run_times": {"this_property": ["Our DFT code, r²SCAN single point (6 atoms, 72 k-points): 6 s on 4 vCPUs (Intel Xeon).", "Our DFT code, HSE06 single point with band energies (6 atoms, 144 k-points, bands at 4 k-points): 75 s on 16 vCPUs (Intel Xeon).", "Our DFT code, r²SCAN single point with band energies (6 atoms, 144 k-points, bands at 4 k-points): 6 s on 4 vCPUs (Intel Xeon).", "Our DFT code, r²SCAN DFPT Γ-point phonons, permittivity and Born charges with their ground state (6 atoms, 243 k-points, 576-point k-mesh for the density and further k-points of its own for the field's response): 56 s on 16 vCPUs (Intel Xeon).", "pydefect, finite-size charge corrections, 22 runs: 1 to 4 s each on 4 vCPUs, summing to 46 s.", "Its runs, timed or not, include those on the perfect crystal, and any on an element, but not those behind its hull of competing phases."]}}